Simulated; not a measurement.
{"material": "PtSn₄ on GaN(0001)", "family": "contacts to nitride semiconductors", "design": {"semiconductor": "GaN", "face": "(0001)", "contact": "PtSn4"}, "name": "PtSn₄ on GaN(0001)", "semiconductor": "GaN", "semiconductor_face": "(0001)", "contact": "PtSn4", "contact_structure": "relaxed from COD 1522862", "contact_space_group": "Ccce", "spin": "none, so any magnetic order is left out", "terminating_element": null, "segregated_element": null, "method": "Periodic cells of alternating semiconductor and contact, each with two interfaces and its own orientation of the contact, which takes the strain. The learned potential PET-MAD chose each cell's endings and arrangement. Our DFT code then relaxed all but the semiconductor's middle in r²SCAN (with that build's own PAW datasets, at 570 eV). That build's own runs of the bulk crystals set its energies and levels against tables of the crystals' lattices, energies of formation and HSE06 band edges. Those tables and the comparison with measurements were made beforehand, with older builds of our DFT code. The potential searched the cell twice, on slabs with 6 and with 12 Å of the contact, and the first structure was kept unless the second was over 0.02 J/m² lower by that potential. A barrier joins r²SCAN's Fermi level to the bulk's HSE06 band edges through the electrostatic potential in that middle, with spin–orbit coupling in the valence edge. It is the named face's, and the interface energy is the mean of that face's and the opposite one's. The interface energy is against the bulk semiconductor and the strained contact, whose strain energy is the learned potential's, at the chemical potentials given, which are in the middle of any range that is left free, and against the pure element for any added atoms. That with no reservoir has each cell at the potentials that favour it least, of those that the two crystals allow. A relaxation has settled once its forces are under 0.12 eV/Å and the next step promises under 0.03 eV, or once they are under 0.35 eV/Å and two steps have gained under 0.03 eV.", "check_against_measurements": {"summary": "This method failed its comparison with measurements on such contacts. Against published electron barriers of 13 contacts on GaN and AlN, it was 1.16 eV off (root mean square), though studies of n-type and p-type layers differ by more than that among themselves. Within one study, the difference between two contacts was 1.00 eV off, which is worse than the 0.42 eV of predicting none. AlGaN₂, BN, most compounds and interface energies are unchecked. That comparison came before the search was made to favour stoichiometric faces, and a rerun of most of its cases was still worse than predicting none. The calculated gaps of GaN and AlN are 3.15 and 5.61 eV, against a measured 3.43 (Liu et al., MRS Proceedings) and 6.02 (Physical Review B 82, 075208, 2010). So these values are this method's, and aren't known to be a real contact's.", "properties": {}}, "notes": ["with one cell, the barrier is that of the arrangement found, and another search could give a different one", "on this polar face the barrier is rough, as the potential's slope in the semiconductor's middle is followed in a straight line to the face", "every interface is clean and at 0 K; the search lets the outer 3 to 4 Å of each crystal mix, which for a reactive metal can take up most or all of the contact, as that may be only 11 Å thick", "the search is short and can miss the lowest arrangement, and the barriers have no image lowering or band bending", "the k-mesh is shifted to leave out the zone's centre, so states at a band's very edge aren't sampled; a negative barrier means that the Fermi level lies in the band, and its size is rough", "VASP supplied the band edges' small steps from the k-mesh to the true extrema, and the spin–orbit shift", "in choosing the cells, any more or less N than a stoichiometric face has was priced at whichever end of the semiconductor's range of chemical potentials favours it least", "the search could add or remove outer atoms, so the element that meets the contact needn't be the one that usually ends this face"], "electron_barrier_eV": 0.97, "hole_barrier_eV": 2.18, "hse06_band_gap_eV": 3.15, "interface_energy_J_per_m2": 1.27, "interface_energy_with_no_reservoir_J_per_m2": 1.32, "values_are": "means over the cells", "cells_without_a_result": 0, "barrier_standard_error_eV": 0.27, "barrier_standard_error_is": "from the 0.27 eV by which such a contact's cells usually scatter", "chemical_potentials_against_the_elements_eV": {"Ga": -0.65, "N": -0.65, "Pt": -0.8, "Sn": -0.2}, "cells": [{"contact_face": "(001)", "contact_strains_percent": [-1.4, -4.0], "area_angstrom2": 35.2, "formula": "Ga36N36Pt5Sn19", "electron_barrier_eV": 0.97, "hole_barrier_eV": 2.18, "interface_energy_J_per_m2": 1.27, "rough_electron_barrier_at_the_opposite_face_eV": 1.27, "k_mesh": [6, 6, 1], "largest_force_eV_per_angstrom": 0.078, "relaxation_settled": true, "thickest_mixed_layer_angstrom": 0.0, "contact_atoms": 24, "contact_atoms_over_3.6_angstrom_from_the_semiconductors": 16, "structure_from_the_learned_potential": {"lattice_angstrom": [[6.377, 0.0, 0.0], [-3.188, 5.523, 0.0], [-0.647, -1.698, 39.531]], "species": ["Sn", "Sn", "Pt", "Sn", "Sn", "Pt", "Sn", "N", "N", "N", "N", "Ga", "Ga", "Ga", "Ga", "N", "N", "N", "N", "Ga", "Ga", "Ga", "Ga", "N", "N", "N", "N", "Ga", "Ga", "Ga", "Ga", "N", "N", "N", "N", "Ga", "Ga", "Ga", "Ga", "N", "N", "N", "N", "Ga", "Ga", "Ga", "Ga", "N", "N", "N", "N", "Ga", "Ga", "Ga", "Ga", "N", "N", "N", "N", "Ga", "Ga", "Ga", "Ga", "N", "N", "N", "N", "Ga", "Ga", "Ga", "Ga", "N", "N", "N", "N", "Ga", "Ga", "Ga", "Ga", "Sn", "Sn", "Sn", "Sn", "Pt", "Sn", "Sn", "Sn", "Sn", "Pt", "Sn", "Sn", "Sn", "Sn", "Pt", "Sn", "Sn"], "cartesian_positions_angstrom": [[-0.365, 5.437, -15.86], [4.292, 3.103, -15.396], [1.91, 4.418, -14.572], [3.482, 0.433, -12.881], [1.008, 2.644, -12.863], [4.675, 2.814, -12.819], [-2.746, 5.314, -12.786], [1.535, 2.758, -10.736], [3.23, 0.029, -10.717], [-3.151, 5.496, -10.679], [4.776, 2.769, -10.654], [1.606, 4.593, -10.073], [3.166, 1.873, -10.066], [-1.536, 4.596, -10.032], [-0.031, 1.822, -10.029], [1.601, 4.6, -8.121], [3.178, 1.85, -8.113], [-0.004, 1.833, -8.092], [-1.575, 4.607, -8.093], [4.779, 2.762, -7.457], [3.202, 0.01, -7.459], [-3.181, 5.516, -7.457], [1.589, 2.763, -7.456], [0.002, -0.003, -5.511], [4.782, 2.761, -5.51], [0.006, 5.525, -5.512], [1.593, 2.763, -5.51], [1.597, 4.603, -4.865], [3.189, 1.843, -4.866], [-1.59, 4.603, -4.868], [-0.0, 1.84, -4.868], [1.594, 4.602, -2.917], [3.188, 1.841, -2.917], [-1.594, 4.602, -2.917], [-0.0, 1.841, -2.917], [0.0, 0.0, -2.277], [4.783, 2.761, -2.277], [0.0, 5.522, -2.277], [1.594, 2.761, -2.277], [0.0, 0.0, -0.32], [4.783, 2.761, -0.32], [0.0, 5.522, -0.32], [1.594, 2.761, -0.32], [1.594, 4.602, 0.32], [3.188, 1.841, 0.32], [-1.594, 4.602, 0.32], [-0.0, 1.841, 0.32], [1.594, 4.602, 2.277], [3.188, 1.841, 2.277], [-1.594, 4.602, 2.277], [-0.0, 1.841, 2.277], [0.0, 0.0, 2.917], [4.783, 2.761, 2.917], [0.0, 5.522, 2.917], [1.594, 2.761, 2.917], [-0.002, -0.0, 4.879], [4.782, 2.76, 4.879], [-0.001, 5.522, 4.879], [1.592, 2.76, 4.879], [1.593, 4.601, 5.503], [3.188, 1.841, 5.501], [-1.596, 4.601, 5.502], [-0.001, 1.841, 5.504], [3.187, 1.84, 7.468], [-1.597, 4.601, 7.468], [-0.002, 1.84, 7.473], [1.591, 4.6, 7.471], [3.183, 0.001, 8.08], [-0.002, -0.001, 8.085], [1.595, 2.759, 8.087], [-1.598, 2.762, 8.09], [3.18, 0.0, 10.05], [3.181, 5.518, 10.06], [4.779, 2.76, 10.06], [1.596, 2.759, 10.063], [1.581, 4.606, 10.664], [-0.001, 1.838, 10.688], [-1.595, 4.602, 10.702], [3.188, 1.834, 10.712], [-0.035, 1.907, 13.402], [-1.713, 4.589, 13.416], [1.611, 4.478, 13.439], [3.32, 1.911, 13.437], [3.075, 0.047, 15.342], [0.79, 1.258, 16.195], [2.176, 4.481, 16.474], [3.745, 1.655, 17.417], [-0.827, 3.908, 17.358], [1.436, 2.764, 18.531], [1.594, 5.35, 19.618], [1.333, 0.181, 19.54], [-0.346, 2.932, 20.651], [3.114, 2.584, 20.753], [3.031, -0.002, 21.766], [0.711, 1.091, 22.854], [2.101, 4.335, 22.951]]}, "structure_relaxed_in_r2scan": {"lattice_angstrom": [[6.377, 0.0, 0.0], [-3.188, 5.523, 0.0], [-0.654, -1.672, 39.458]], "species": ["Sn", "Sn", "Pt", "Sn", "Sn", "Pt", "Sn", "N", "N", "N", "N", "Ga", "Ga", "Ga", "Ga", "N", "N", "N", "N", "Ga", "Ga", "Ga", "Ga", "N", "N", "N", "N", "Ga", "Ga", "Ga", "Ga", "N", "N", "N", "N", "Ga", "Ga", "Ga", "Ga", "N", "N", "N", "N", "Ga", "Ga", "Ga", "Ga", "N", "N", "N", "N", "Ga", "Ga", "Ga", "Ga", "N", "N", "N", "N", "Ga", "Ga", "Ga", "Ga", "N", "N", "N", "N", "Ga", "Ga", "Ga", "Ga", "N", "N", "N", "N", "Ga", "Ga", "Ga", "Ga", "Sn", "Sn", "Sn", "Sn", "Pt", "Sn", "Sn", "Sn", "Sn", "Pt", "Sn", "Sn", "Sn", "Sn", "Pt", "Sn", "Sn"], "cartesian_positions_angstrom": [[-0.329, 5.313, -15.906], [4.233, 3.02, -15.352], [1.939, 4.383, -14.538], [3.446, 0.368, -12.874], [0.957, 2.665, -12.859], [4.648, 2.813, -12.787], [-2.716, 5.381, -12.829], [1.527, 2.766, -10.72], [3.232, 0.03, -10.684], [-3.148, 5.505, -10.683], [4.762, 2.774, -10.639], [1.616, 4.599, -10.077], [3.156, 1.877, -10.074], [-1.545, 4.602, -10.043], [-0.039, 1.825, -10.037], [1.605, 4.602, -8.109], [3.175, 1.852, -8.103], [-0.008, 1.835, -8.086], [-1.577, 4.608, -8.086], [4.775, 2.764, -7.466], [3.202, 0.01, -7.469], [-3.181, 5.517, -7.462], [1.586, 2.765, -7.463], [-0.0, 0.001, -5.505], [4.778, 2.764, -5.508], [0.003, 5.528, -5.509], [1.589, 2.765, -5.506], [1.593, 4.605, -4.872], [3.185, 1.845, -4.873], [-1.593, 4.605, -4.875], [-0.004, 1.843, -4.874], [1.594, 4.602, -2.917], [3.188, 1.841, -2.917], [-1.594, 4.602, -2.917], [0.0, 1.841, -2.917], [0.0, 0.0, -2.277], [4.783, 2.761, -2.277], [0.0, 5.522, -2.277], [1.594, 2.761, -2.277], [0.0, 0.0, -0.32], [4.783, 2.761, -0.32], [0.0, 5.522, -0.32], [1.594, 2.761, -0.32], [1.594, 4.602, 0.32], [3.188, 1.841, 0.32], [-1.594, 4.602, 0.32], [0.0, 1.841, 0.32], [1.594, 4.602, 2.277], [3.188, 1.841, 2.277], [-1.594, 4.602, 2.277], [0.0, 1.841, 2.277], [0.0, 0.0, 2.917], [4.783, 2.761, 2.917], [0.0, 5.522, 2.917], [1.594, 2.761, 2.917], [-0.004, -0.001, 4.87], [4.781, 2.76, 4.87], [-0.003, 5.522, 4.87], [1.592, 2.761, 4.87], [1.591, 4.601, 5.51], [3.186, 1.84, 5.508], [-1.597, 4.601, 5.508], [-0.001, 1.84, 5.51], [3.189, 1.836, 7.46], [-1.596, 4.597, 7.46], [0.004, 1.836, 7.464], [1.592, 4.598, 7.464], [3.184, -0.003, 8.102], [-0.001, -0.007, 8.101], [1.598, 2.757, 8.105], [-1.594, 2.756, 8.1], [3.176, -0.003, 10.054], [3.184, 5.512, 10.056], [4.784, 2.754, 10.047], [1.603, 2.758, 10.062], [1.583, 4.605, 10.717], [0.004, 1.832, 10.699], [-1.597, 4.59, 10.732], [3.197, 1.831, 10.739], [-0.009, 1.887, 13.401], [-1.727, 4.537, 13.434], [1.555, 4.498, 13.437], [3.303, 1.952, 13.458], [3.052, 0.072, 15.334], [0.764, 1.3, 16.19], [2.185, 4.521, 16.535], [3.736, 1.707, 17.363], [-0.795, 3.888, 17.322], [1.473, 2.77, 18.569], [1.627, 5.399, 19.595], [1.36, 0.164, 19.489], [-0.338, 2.915, 20.61], [3.128, 2.617, 20.76], [3.024, 0.012, 21.699], [0.715, 1.016, 22.883], [2.103, 4.354, 22.95]]}}], "run_times": ["structure search with the learned potential PET-MAD (102 atoms): 421 s on 16 vCPUs (AMD EPYC).", "structure search with the learned potential PET-MAD (96 atoms): 524 s on 16 vCPUs (Intel Xeon).", "r²SCAN relaxation of a contact's cell in our DFT code (96 atoms): 71 s on 16 vCPUs (AMD EPYC).", "r²SCAN single point of a contact's cell in our DFT code (96 atoms): 147 s on 16 vCPUs (AMD EPYC).", "r²SCAN single point of the bulk semiconductor in our DFT code (4 atoms): 16 s on 16 vCPUs (Intel Xeon).", "r²SCAN single points of the bulk references in our DFT code, 4 runs (2 to 10 atoms): 13 to 40 s each on 8 vCPUs (Intel Xeon).", "r²SCAN single points of the bulk references in our DFT code, 2 runs (1 to 4 atoms): 4 to 7 s each on 16 vCPUs (AMD EPYC)."]}